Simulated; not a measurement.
{"formula": "CsScSe2", "space_group": "R-3m", "property": "effective masses", "method": {"name": "r²SCAN+rVV10 without spin–orbit coupling or phonons, as the bare bands' conductivity masses, averaged over each edge's carriers at 300 K", "program": "The DFT code and BoltzTraP2 26.3.1", "known_error": "In our tests against HSE06 with spin–orbit coupling, r²SCAN's mean masses were 8% off for the electrons of 12 semiconductors and 13% off for the holes of nine, which were mostly too light."}, "notes": ["A carrier's mass is the harmonic mean over directions.", "The distance to the next band is the least at one k-point, among the states within 0.1 eV of the edge.", "Spin–orbit coupling splits a degenerate valence top, and can make the holes' density-of-states mass lighter.", "Coordinates of k are in the reciprocal axes of the conventional cell.", "The remaining notes are on the crystal's structure and ground state.", "The gap in r²SCAN+rVV10 is typically 20 to 30% too narrow, by our tests."], "values": {"electron_mass_mₑ": 0.57, "electron_masses_by_direction_mₑ": {"in the ab plane": 0.52, "along c": 0.69}, "electron_density_of_states_mass_mₑ": 1.4, "effective_density_of_conduction_states_at_300_K_per_cm3": 4.2e+19, "conduction_bottom_at": "zone-boundary point k = (0, 0.5, 1)", "distance_to_the_next_conduction_band_eV": 1.45, "hole_mass_mₑ": 0.62, "hole_masses_by_direction_mₑ": {"in the ab plane": 0.44, "along c": 4.5}, "hole_density_of_states_mass_mₑ": 1.4, "effective_density_of_valence_states_at_300_K_per_cm3": 4.1e+19, "valence_top_at": "Γ", "distance_to_the_next_valence_band_eV": 0.0}, "structure": {"cell": {"a": 4.014, "c": 24.692}, "sites": [["Cs", "3a", 0, 0, 0], ["Sc", "3b", 0, 0, 0.5], ["Se", "6c", 0, 0, 0.226]], "relaxed_in": "r²SCAN+rVV10", "starting_structure": "a calculated one, made by putting other elements into a structure from the Materials Project or the Crystallography Open Database and relaxing it with the learned potential PET-OMat"}, "ground_state": {"method": "r²SCAN+rVV10", "program": "dft", "energy_above_hull_meV_per_atom": 0, "magnetic_order": "none"}, "notes_on_the_results": {"notes": ["Two bands meet at the valence top, to within 5 meV."]}, "run_times": {"this_property": ["r²SCAN+rVV10 single point with band energies, 6 runs (4 atoms, 100 k-points): from 9 s (bands at 249 k-points) to 14 s (bands at 320 k-points) on 4 vCPUs (Intel Xeon), summing to 72 s.", "BoltzTraP2, band interpolation and Boltzmann transport (4 atoms, 4 bands, 731 irreducible k-points): 26 s on 4 vCPUs (AMD EPYC).", "Together these used 6.5 vCPU-minutes."]}}